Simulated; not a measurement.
{"formula": "K4P2O6·4H2O", "space_group": "Cc", "property": "lattice thermal conductivity", "of": {"temperature_K": 600}, "method": {"name": "the phonons' Boltzmann equation with three-phonon, four-phonon and isotope scattering, and wave-like tunnelling between branches, on forces from r²SCAN", "program": "The DFT code, phono3py 4.13 and FourPhonon 1.3, with our own scripts for the force constants", "known_error": "In our tests near 300 K, some in PBEsol, crystals that were too anharmonic for this method or had imaginary modes came out at 0.3 to 4 times the measured value."}, "notes": ["An element's sites are numbered in the order in which the structure lists them.", "Wavevectors q are in the reciprocal axes of the conventional cell.", "The remaining notes are on the crystal's structure and ground state.", "The gap in r²SCAN is typically 20 to 30% too narrow, by our tests."], "caution": "Some of these results are doubtful; see the notes after them.", "structure": {"cell": {"a": 8.094, "b": 12.28, "c": 11.721, "beta": 92.13}, "sites": [["K", "4a", 0, 0.0326, 0], ["K", "4a", 0.0088, 0.3752, 0.0642], ["K", "4a", 0.2375, 0.387, 0.7418], ["K", "4a", 0.3688, 0.1938, 0.0368], ["H", "4a", 0.0543, 0.4633, 0.4099], ["H", "4a", 0.1242, 0.1734, 0.8315], ["H", "4a", 0.1442, 0.1961, 0.5091], ["H", "4a", 0.1813, 0.1608, 0.6365], ["H", "4a", 0.196, 0.3801, 0.3917], ["H", "4a", 0.3045, 0.3535, 0.219], ["H", "4a", 0.4577, 0.4213, 0.1933], ["H", "4a", 0.4697, 0.2583, 0.3596], ["P", "4a", 0.1419, 0.1703, 0.2897], ["P", "4a", 0.2857, 0.0194, 0.2854], ["O", "4a", 0.0162, 0.1592, 0.3838], ["O", "4a", 0.0637, 0.182, 0.1699], ["O", "4a", 0.0874, 0.2316, 0.8831], ["O", "4a", 0.1593, 0.0676, 0.7408], ["O", "4a", 0.1729, 0.4507, 0.4276], ["O", "4a", 0.1922, 0.2215, 0.5824], ["O", "4a", 0.2651, 0.2638, 0.3185], ["O", "4a", 0.3444, 0.0089, 0.9079], ["O", "4a", 0.3446, 0.4072, 0.1628], ["O", "4a", 0.4248, 0.0369, 0.2037]], "relaxed_in": "r²SCAN", "starting_structure": "a measured one from the Crystallography Open Database"}, "values": {"conductivity_W_per_m_K": null}, "ground_state": {"method": "r²SCAN", "program": "dft", "energy_above_hull_meV_per_atom": 37, "magnetic_order": "none"}, "notes_on_the_results": {"notes": ["The conductivity isn't settled, since at 600 K the calculated widths of its phonons are on average 33.6% of their frequencies, counting none as over 100%, and we trust this perturbation theory only up to 8%. Without four-phonon scattering, whose calculated rates are unsure once they are so high, the mean width would be 10.3%. The fitted force constants give no imaginary phonon.", "The solution itself came to 1.33 W/(m K), as a mean over directions. That and the figures below may be far off, and count as no values. In our tests, crystals that were too anharmonic mostly came out at 0.4 to 0.9 times their measured conductivities, but CuI at 4 times. The force constants were fitted to the forces in 142 randomly displaced supercells, with Born charges found by perturbation theory with r²SCAN.", "By direction, the solution came to 1.49 W/(m K) along a, 1.29 along b and 1.19 along c, and its principal values are 1.17, 1.29 and 1.53. The lowest lies 15° from c.", "The heat capacity is 2.59 MJ/(m³ K). In displacements as large as classical thermal motion's, the cubic forces are 27% of the harmonic ones. The strongest bonds set that figure, which says little of a loosely held atom. Over all the modes, most of which carry little heat, the phonons' widths are on average 33.6% of their frequencies, and would be 10.3% without four-phonon scattering. Four-phonon collisions make 35% of the scattering of those that carry the heat.", "Half of the heat is carried by phonons below 39 cm⁻¹, and nine tenths below 164, in a spectrum that reaches 3433 and whose widest gap runs from 1754 to 3127. Half is carried by free paths of over 2.3 nm, in modes that hold 0.33% of the heat capacity. Half is carried by phonons that are faster than 2.3 km/s, and half by those that live longer than 0.93 ps. These medians follow whichever modes still carry the heat, so more scattering can raise them.", "By frequency, in steps of 100 cm⁻¹ from zero, the shares of the heat are 87, 4, 2, 1, 0 and 2%, with 3% above 600. By branch, counted from the lowest at each wavevector, the first 6 carry 26, 28, 14, 13, 2 and 1%, and the other 138 together 17%.", "These are the 8 modes with the largest shares of the heat on this mesh of 90 wavevectors, each with its number of equivalent wavevectors, its frequency, speed and lifetime, and their joint share: branch 4 at q = (0, 0, 1/3), ×2, 44 cm⁻¹, 4.2 km/s, 1.5 ps, 8.4%; branch 2 at q = (1/5, 0, 0), ×2, 21 cm⁻¹, 2.5 km/s, 4.0 ps, 5.8%; branch 3 at q = (0, 1/3, 0), ×2, 40 cm⁻¹, 4.0 km/s, 0.94 ps, 4.1%; branch 1 at q = (0, 1/3, 0), ×2, 21 cm⁻¹, 2.2 km/s, 3.0 ps, 4.0%; branch 3 at q = (1/5, 0, 0), ×2, 42 cm⁻¹, 4.7 km/s, 0.75 ps, 4.0%; branch 1 at q = (0, 0, 1/3), ×2, 19 cm⁻¹, 2.5 km/s, 2.0 ps, 3.8%; branch 2 at q = (0, 1/3, 0), ×2, 28 cm⁻¹, 3.0 km/s, 1.5 ps, 3.7%; branch 1 at q = (1/5, 0, 0), ×2, 17 cm⁻¹, 2.3 km/s, 2.6 ps, 3.4%. The modes nearest Γ also stand for the longer waves that the mesh misses, so their shares, and those of the lowest frequencies, depend on the mesh. The four-phonon rates are sampled at random, so the lifetime and share of a mode that is scattered mostly that way can be far off.", "It would be 6% higher without four-phonon scattering, the same with one isotope of each element, and the same by relaxation times. Tunnelling between modes gives 92% of it, or 1.2 W/(m K), which is left out of the shares of the heat above. Our own correction for the longest sound waves, which phono3py's mesh samples poorly, gives 2% of the conductivity. In grains of 100 nm, whose walls scatter every phonon, it is 1.32 W/(m K), or 99% as much. That includes 1.2 W/(m K) of tunnelling, which was calculated again with the walls' scattering added to the modes' widths. Of the heat in those grains, tunnelling aside, half is carried below 40 cm⁻¹ and nine tenths below 190, and the lowest three branches carry 67%. With tunnelling, the conductivity within such a grain is 1.49 W/(m K) along a, 1.28 along b and 1.19 along c. Tunnelling isn't calculated again for the mean values without four-phonon scattering and with one isotope of each element, but is held at 1.2 W/(m K).", "By the fitted force constants, the lowest optical mode at Γ is 46 cm⁻¹, moving the atoms mostly along a, with 50% of its kinetic energy on O, 28% on K (13% on K3 and 10% on K1) and 20% on P (11% on P2); and the lowest mode of the waves that double the cell, at q = (0, 0, 1/2), is 28 cm⁻¹, moving the atoms mostly along a, with 43% of its kinetic energy on O, 38% on K (11% on K1) and 16% on P. Under 40 cm⁻¹ the fit can be off by tens of cm⁻¹, and can hide a weak instability. A mode can be low because its atoms are heavy, so these shares needn't show which atom is held most loosely.", "At 600 K its phonons are strongly damped. Heat then also shifts their frequencies, which is left out, and can change the value by a third or more. The widths and the four-phonon share may be too high, and the conductivity too low, since the crystal has stiff bonds, with phonons up to 3433 cm⁻¹, and where such bonds swing, as in a molecular ion, this method can overstate four-phonon scattering. Hydrogen's zero-point motion is large, and its effect on the force constants is left out. In our test, r²SCAN gave LiH 1.5 times its measured conductivity, and NaH 3 times a pressed pellet's.", "A separate calculation of its harmonic spectrum, by frozen waves, found no imaginary mode at its own wavevectors."]}, "run_times": {"this_property": ["Drawing of randomly displaced supercells: 16 s on 4 vCPUs (Intel Xeon).", "r²SCAN single point, 146 runs: from 6 s (144 atoms, 2 k-points) to 69 s (240 atoms, 4 k-points) on 16 vCPUs, summing to 49 min.", "r²SCAN DFPT permittivity and Born charges with their ground state (48 atoms, 18 k-points, further k-points of its own for the field's response): 67 s on 16 vCPUs (Intel Xeon).", "phono3py and FourPhonon, phonon Boltzmann transport with three-phonon scattering and randomly sampled four-phonon processes, after a fit of force constants to given forces (48 atoms, 90 three-phonon q-points): 78 min on 16 vCPUs (Intel Xeon).", "Together these used 34 vCPU-hours."]}}